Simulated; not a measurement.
{"property": "formation energy and charge levels of a defect in a 2D semiconductor or insulator", "host": "monolayer MoS₂ (2H)", "formula": "MoS2", "defect": "Ta on a site of Mo", "symbol": "Ta_Mo", "series": ["Atoms on a site of Mo, in monolayer MoS₂, with what is put in changing", "Monolayers with Ta on the site of a cation, with the host changing", "Ta_Mo in monolayer MoS₂, with the biaxial strain changing"], "method": "Plane-wave PAW DFT in our DFT code, on a free-standing monolayer that repeats only in its plane, with no symmetry and no vibrations. r²SCAN+rVV10 made 54 rough relaxations in a cell of 48 sites at one k-point, from different sites, remade bonds, random moves and net spins, and from the lowest neutral shapes among 120 relaxations in the learned potential PET-MAD and in another. r²SCAN+rVV10 relaxed the lowest few at each charge in the main cell of 108 sites at Γ, and HSE06, which has no dispersion here, relaxed the lowest few of those, and each charge's shape at the next. r²SCAN+rVV10 also tried HSE06's lowest. rev-vdW-DF2 relaxed only r²SCAN+rVV10's lowest, or failing that HSE06's. Each of these three functionals has its own lattice, which is held. Forces were brought under 0.025 eV/Å. The charges from −2 to +2 were tried. The screened hybrid is a single point on HSE06's structure. It is r²SCAN with a share of exact exchange that follows the sheet's calculated screening, from 6% at short range to 100% at long range. Spin–orbit coupling is only in the values that name it, which are single points with any moment along the normal. Each listed charge's lowest state in the main cell was tested by our DFT code's search for lower electronic states. A charged cell is corrected to a lone defect by our own form of the dielectric-slab correction (after Komsa and others, Phys. Rev. X 4, 031044), with r²SCAN+rVV10's static polarisabilities and the far atoms' potentials. The large cell has 243 sites.", "lab_check_and_known_error": "This kind missed its lab check for levels, sites and ionisation energies, and passed it for the type of doping. The levels were measured by tunnelling in Mo and W dichalcogenides on substrates, while these sheets are free, and are themselves uncertain by 0.1 to 0.35 eV. With spin–orbit shifts added, HSE06's one-electron levels missed 21 measured depths by 0.30 eV on average (14% of the gap, against a mark of 10%), mostly by being shallower, and ordered 87% of clearly different pairs rightly. Its charge transition levels missed 12 by 0.29 eV (15%), the screened hybrid's by 0.27 (14%), and both ordered only 55% rightly. HSE06 had the measured type of doping in 24 of 26 cases, and the site, shape or spin in 10 of 14, some of them measured on thicker crystals, and two hosts' ionisation energies missed by 3% on average. Before doubtful measurements were set aside those were 25 of 29, 10 of 15 and, for three hosts, 6%. No formation energy was checked against a measurement. In r²SCAN+rVV10, and mostly in Mo and W dichalcogenides, a cell about twice as large moved formation energies and levels by 0.02 eV on average (under 1% of the mean energy or gap), though a shallow carrier's can move by 0.2. In that functional VASP repeated 49 formation energies to 0.02 eV on average (0.7% of their mean size), and 99 levels to under 0.01 eV (0.3% of the gap). In 59 cases from across this kind, a search with three times the starts found an HSE06 state that was over 0.1 eV lower (4% of a typical gap) at 10 of 195 charges, by up to 0.85 eV, though at none in a Mo or W dichalcogenide.", "definitions": "A defect counts as named while its guests stay near their sites and no other atom leaves its own by most of a bond. Other defects of the same atoms, such as swaps, weren't searched in full. Charge transition levels are thermodynamic, between the lowest shapes and spins found at each charge, and include the weakly screened energy of charging a sheet in vacuum. Of the band gaps, only the screened hybrid's and G₀W₀'s have that energy too, so a level just beyond another method's edge (a negative depth) can be inside a free sheet's gap. The screened hybrid's depths can be a few tenths of an eV too large, as its gap is mostly wider than G₀W₀'s and lacks spin–orbit coupling. A substrate or a dielectric would narrow the gap, and make donors and acceptors shallower. A carrier spreads over the cell if its mean weight on the outer half of the atoms is over 60% of that on all. A charge that is only such a carrier isn't counted, and a method that doesn't hold a charge has no value for its levels. A defect that is positive at mid-gap acts as a donor, and one that is negative as an acceptor, while a neutral one may still be a deep trap. There two charges are given where a level lies within 0.1 eV, and a neutral defect's spread carrier counts as given up. The screening length is 2π times the in-plane polarisability. One-electron levels are Kohn–Sham eigenvalues above that method's valence band, aligned by the far atoms with no charge correction. They're among the ten bands on either side of the last filled one, less those that spread over the cell. Without spin or spin–orbit coupling each holds two electrons. HSE06's solid reservoirs have r²SCAN+rVV10's cells, which are scaled to its own minimum unless they hold layers, chains or molecules. In a limit that is rich in one of the host's elements, the monolayer sets the other's, and no further compound is considered. A method in which the monolayer is unstable against its elements has no such limits. Heights count from the bent sheet, and nearest atoms are in Å from the defect's middle, with z along the normal. Moments are Hirshfeld's. A small v is a vacancy.", "notes": ["Ta_Mo(+1) is counted, in r²SCAN+rVV10 and the runs that start from it, with a net spin of 0 μB.", "Ta_Mo(+1) has another spin within 0.05 eV in HSE06, so its spin is undecided.", "At the charge +2, HSE06 didn't hold a further hole at the defect.", "At the charge -2, r²SCAN+rVV10 didn't hold a further electron at the defect.", "In the screened hybrid the charge +1 is stable over less than 0.15 eV, which is within the method's error."], "host_values": {"lattice_constants_Å": {"HSE06": [3.15], "r²SCAN+rVV10": [3.172], "rev-vdW-DF2": [3.17]}, "bonds_in_HSE06_Å": {"Mo–S": [2.39]}, "band_gap_eV": {"HSE06": 2.22, "screened hybrid": 2.75, "r²SCAN+rVV10": 1.77, "rev-vdW-DF2": 1.73, "r²SCAN+rVV10 with spin–orbit coupling": 1.73, "G₀W₀ from r²SCAN, on HSE06's structure": 2.49}, "valence_band_from_the_vacuum_eV": {"HSE06": -6.38, "screened hybrid": -6.66, "r²SCAN+rVV10": -6.16, "rev-vdW-DF2": -6.16, "r²SCAN+rVV10 with spin–orbit coupling": -6.12}, "static_screening_length_in_r²SCAN+rVV10_Å": 42.2, "formation_energy_eV_per_formula_unit": {"HSE06": -2.92, "r²SCAN+rVV10": -2.78, "rev-vdW-DF2": -2.68}}, "formation_energy_when_neutral_eV": {"from bcc Ta and bcc Mo": {"HSE06": -0.32, "r²SCAN+rVV10": -0.35, "rev-vdW-DF2": -0.19, "r²SCAN+rVV10 in the large cell": -0.37}, "on the two limits": "They are lower bounds, since a guest's own compounds with the host's elements may form first, which can raise them by several eV.", "Mo-rich, with Ta from bcc Ta": {"HSE06": -0.32, "r²SCAN+rVV10": -0.35, "rev-vdW-DF2": -0.19}, "S-rich, with Ta from bcc Ta": {"HSE06": -3.24, "r²SCAN+rVV10": -3.13, "rev-vdW-DF2": -2.87}}, "charge_with_the_Fermi_level_at_mid_gap": {"HSE06": "-1", "screened hybrid": "-1", "r²SCAN+rVV10": "-1", "rev-vdW-DF2": "-1"}, "charges_stable_within_the_gap": {"HSE06": [0, -1], "screened hybrid": [1, 0, -1]}, "charge_transition_levels": [{"transition": "(+1/0)", "caution": "Some of these results are doubtful; see the notes after them.", "from_the_vacuum_eV": {"HSE06": -6.55, "screened hybrid": -6.52, "r²SCAN+rVV10": -6.44, "rev-vdW-DF2": -6.43, "r²SCAN+rVV10 with spin–orbit coupling": -6.44, "r²SCAN+rVV10 in the large cell": -6.43}, "above_the_valence_band_eV": {"HSE06": -0.17, "screened hybrid": 0.14, "r²SCAN+rVV10": -0.28, "rev-vdW-DF2": -0.27, "r²SCAN+rVV10 with spin–orbit coupling": -0.31, "r²SCAN+rVV10 in the large cell": -0.27}, "below_the_conduction_band_eV": {"HSE06": 2.4, "screened hybrid": 2.61, "r²SCAN+rVV10": 2.05, "rev-vdW-DF2": 2.0, "r²SCAN+rVV10 with spin–orbit coupling": 2.04, "r²SCAN+rVV10 in the large cell": 2.04}, "notes_on_the_results": {"caution": ["At the charge +1, r²SCAN+rVV10 has another shape or spin than HSE06, and rev-vdW-DF2 starts from that."]}}, {"transition": "(0/-1)", "from_the_vacuum_eV": {"HSE06": -5.7, "screened hybrid": -5.68, "r²SCAN+rVV10": -5.62, "rev-vdW-DF2": -5.66, "r²SCAN+rVV10 with spin–orbit coupling": -5.61, "r²SCAN+rVV10 in the large cell": -5.61}, "above_the_valence_band_eV": {"HSE06": 0.68, "screened hybrid": 0.97, "r²SCAN+rVV10": 0.54, "rev-vdW-DF2": 0.5, "r²SCAN+rVV10 with spin–orbit coupling": 0.51, "r²SCAN+rVV10 in the large cell": 0.55}, "below_the_conduction_band_eV": {"HSE06": 1.55, "screened hybrid": 1.78, "r²SCAN+rVV10": 1.22, "rev-vdW-DF2": 1.23, "r²SCAN+rVV10 with spin–orbit coupling": 1.21, "r²SCAN+rVV10 in the large cell": 1.21}}], "agreement_of_the_methods": "HSE06, r²SCAN+rVV10 and rev-vdW-DF2 agree on the sign of the formation energy from the elements, and span 0.16 eV, or 46% of the largest. HSE06, screened hybrid, r²SCAN+rVV10 and rev-vdW-DF2 agree on its charge at mid-gap. From the vacuum, the 4 functionals' (+1/0) levels span 0.12 eV, or 5% of HSE06's gap. From the vacuum, the 4 functionals' (0/-1) levels span 0.08 eV, or 4% of HSE06's gap.", "states": [{"charge": 1, "method": "HSE06", "net_spin_μB": 2, "structure": "One Ta lies on a site of Mo, with 6 S at 2.43 (×4) and 2.45 (×2) Å and 6 Mo at 3.14 (×2), 3.21 (×2) and 3.24 (×2) Å.", "largest_moments_μB": ["Mo 0.26", "Mo 0.26", "Mo 0.26", "Mo 0.26", "Ta 0.22"], "Bader_charges_e": ["Ta +1.92"], "one_electron_levels_in_the_gap_eV": {"HSE06": ["2.07: up, empty, 78% on Mo, 21% on S", "0.35: down, empty, 64% on Mo, 29% on S, 7% on Ta", "0.49: down, empty, 51% on Mo, 37% on S, 13% on Ta"], "r²SCAN+rVV10 with spin–orbit coupling": ["0.07 (×2): empty"]}, "charge_correction_eV": 0.73, "nearest_atoms": ["Ta 0.00 0.00 0.00", "S 0.00 1.90 1.54", "S 0.00 1.90 -1.54", "S 1.63 -0.90 1.56", "S 1.63 -0.90 -1.56", "S -1.63 -0.90 1.56", "S -1.63 -0.90 -1.56", "Mo 1.58 -2.72 0.00", "Mo -1.58 -2.72 0.00", "Mo -1.59 2.83 0.00", "Mo 3.21 0.02 0.00", "Mo 1.59 2.83 0.00", "Mo -3.21 0.02 0.00"], "next_states_found": [{"higher_by_eV": {"HSE06": 0.02}, "net_spin_μB": 0, "structure": "One Ta lies on a site of Mo, with 6 S at 2.42 (×4) and 2.45 (×2) Å and 6 Mo at 3.14 (×2), 3.21 (×2) and 3.25 (×2) Å. Its moments are opposed (a broken-symmetry state), so this isn't a true gap between multiplets."}]}, {"charge": 0, "method": "HSE06", "net_spin_μB": 1, "structure": "One Ta lies 0.05 Å sideways from a site of Mo, with 6 S at 2.41 (×2) and 2.45 (×4) Å and 6 Mo at 3.14 (×2), 3.18 (×2) and 3.25 (×2) Å.", "largest_moments_μB": ["Mo 0.29", "Mo 0.29", "Ta 0.12"], "Bader_charges_e": ["Ta +1.90"], "one_electron_levels_in_the_gap_eV": {"HSE06": ["0.57: down, empty, 54% on Mo, 35% on S, 11% on Ta"], "r²SCAN+rVV10 with spin–orbit coupling": ["0.00: filled", "0.16: empty"]}, "nearest_atoms": ["Ta 0.00 0.00 0.00", "S 1.58 -0.91 -1.58", "S 1.58 -0.91 1.57", "S -0.05 1.89 1.55", "S -0.05 1.89 -1.55", "S -1.66 -0.91 1.55", "S -1.66 -0.91 -1.55", "Mo 3.14 0.03 0.00", "Mo 1.54 -2.73 0.00", "Mo -1.62 -2.73 0.00", "Mo 1.55 2.77 0.00", "Mo -1.62 2.82 0.00", "Mo -3.25 0.00 0.00"]}, {"charge": -1, "method": "HSE06", "net_spin_μB": 0, "structure": "One Ta lies on a site of Mo, with 6 S at 2.43 Å and 6 Mo at 3.18 Å.", "Bader_charges_e": ["Ta +1.88"], "one_electron_levels_in_the_gap_eV": {"HSE06": ["0.13 (×3): filled, 63% on Mo, 31% on S, 6% on Ta"], "r²SCAN+rVV10 with spin–orbit coupling": ["0.15 (×4): filled"]}, "charge_correction_eV": 0.77, "nearest_atoms": ["Ta 0.00 0.00 0.00", "S 0.00 1.86 1.57", "S 0.00 1.86 -1.57", "S 1.61 -0.93 1.57", "S 1.61 -0.93 -1.57", "S -1.61 -0.93 1.57", "S -1.61 -0.93 -1.57", "Mo -1.59 2.75 0.00", "Mo 1.59 -2.75 0.00", "Mo 3.18 0.00 0.00", "Mo 1.59 2.75 0.00", "Mo -3.17 0.00 0.00", "Mo -1.59 -2.75 0.00"]}], "run_times": ["r²SCAN+rVV10 single point in our DFT code (48 atoms): 16 s on 4 vCPUs (AMD EPYC).", "r²SCAN+rVV10 rough relaxations of the search, up to eight in turn, in our DFT code, 14 runs (48 atoms): 36 to 1,378 s each on 4 vCPUs (AMD EPYC, Intel Xeon).", "relaxations with a learned potential, and not DFT (48 atoms): 5 s on one shared H100.", "relaxations with the learned potential PET-MAD, and not DFT (48 atoms): 98 s on 16 vCPUs (AMD EPYC).", "r²SCAN+rVV10 single point in our DFT code, 5 runs (108 atoms): 22 to 43 s each on 16 vCPUs (AMD EPYC).", "r²SCAN+rVV10 relaxation in our DFT code, 6 runs (108 atoms): 29 to 283 s each on 16 vCPUs (AMD EPYC, Intel Xeon).", "HSE06 single point in our DFT code (108 atoms): 13 s on one H200.", "HSE06 relaxation in our DFT code, 6 runs (108 atoms): 74 to 619 s each on 16 vCPUs (AMD EPYC, Intel Xeon).", "HSE06 search for a lower electronic state in our DFT code, 3 runs (108 atoms): 687 to 777 s each on 16 vCPUs (AMD EPYC).", "r²SCAN+rVV10 search for a lower electronic state in our DFT code, 3 runs (108 atoms): 136 to 431 s each on 16 vCPUs (AMD EPYC).", "screened hybrid single point in our DFT code (108 atoms): 22 s on one H200.", "screened hybrid single point with a search for a lower electronic state in our DFT code, 3 runs (108 atoms): 813 to 2,843 s each on 16 vCPUs (AMD EPYC).", "rev-vdW-DF2 single point in our DFT code (108 atoms): 21 s on 16 vCPUs (AMD EPYC).", "rev-vdW-DF2 relaxation with a search for a lower electronic state in our DFT code, 3 runs (108 atoms): 36 to 168 s each on 16 vCPUs (AMD EPYC).", "r²SCAN+rVV10 spin–orbit single point in our DFT code (108 atoms): 10 s on one H200.", "r²SCAN+rVV10 spin–orbit single point with a search for a lower electronic state in our DFT code, 3 runs (108 atoms): 117 to 298 s each on 32 vCPUs (AMD EPYC).", "r²SCAN+rVV10 single point in our DFT code (243 atoms): 14 s on one H200.", "r²SCAN+rVV10 relaxation in our DFT code, 3 runs (243 atoms): 66 to 138 s each on 32 vCPUs (AMD EPYC)."]}